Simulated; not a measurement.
{"formula": "ZrTiSbP", "space_group": "P6_3mc", "property": "phonon-limited electrical resistivity", "method": {"name": "Harmonic phonons and their coupling to the electrons by linear response in PBEsol, with spin–orbit coupling, and then the Boltzmann equation, whose result our own script scales to the converged plasma energy", "program": "dft", "known_error": "In our tests on 16 heavy metals it gave 0.6 to 1.3 times the measured resistivities, and typically 0.85 times."}, "notes": ["Zr and Ti are ordered here on sites with like surroundings, over which a real sample may mix them at random. The resistivity is the ordered model's. Scattering by disorder is left out, and can far outweigh the phonons', so the disordered alloy's may be many times higher.", "The mesh of phonons stands for a supercell 11 Å wide. The electrons' smearing of 0.4 eV, with which the phonons were calculated, can hide a weak charge-density wave. For the sums over the Fermi surface, the phonons and their coupling were interpolated onto a much denser mesh.", "The resistivity that is given without an axis is the inverse of the conductivity's mean over directions, the mean free path is a mean too, and the plasma energy a root mean square.", "In our tests on 19 superconductors, which were without spin–orbit coupling, λ in PBEsol missed the value inferred from experiment by a factor of 1.4 on average.", "It's in PBEsol since we don't run r²SCAN's linear response with spin–orbit coupling."], "caution": "Some of these results are doubtful; see the notes after them.", "values": {"resistivity_300K_microohm_cm": 34, "resistivity_by_axis_300K_microohm_cm": {"a": 32, "c": 36}, "resistivity_rise_300K_percent_per_K": 0.39, "resistivity_77K_microohm_cm": 3.7, "resistivity_of_8nm_wire_along_best_of_three_axes_300K_microohm_cm": 69, "current_weighted_mean_free_path_300K_nm": 14, "drude_lifetime_300K_fs": 33, "electronic_thermal_conductivity_by_wiedemann_franz_300K_W_per_m_K": 22, "plasma_energy_eV": 2.1, "plasma_energy_by_axis_eV": {"a": 2.2, "c": 1.8}, "root_mean_square_fermi_speed_1e6_m_per_s": 0.34, "states_of_both_spins_at_fermi_level_per_eV_per_atom": 0.28, "electron_phonon_coupling_lambda": 0.13, "transport_electron_phonon_coupling": 0.15, "phonon_energy_below_which_half_of_the_transport_coupling_lies_meV": 26, "phonon_energy_below_which_half_of_the_resistivity_at_77K_lies_meV": 19}, "structure": {"cell": {"a": 3.744, "c": 12.943}, "sites": [["Zr", "2b", "1/3", "2/3", 0], ["Ti", "2b", "1/3", "2/3", 0.2964], ["Sb", "2b", "1/3", "2/3", 0.6559], ["P", "2a", 0, 0, 0.3893]], "relaxed_in": "r²SCAN", "starting_structure": "a calculated one from the Open Quantum Materials Database"}, "ground_state": {"method": "r²SCAN", "program": "dft", "energy_above_hull_meV_per_atom": 9, "magnetic_order": "none"}, "notes_on_the_results": {"notes": ["The values aren't for the structure given, but for the one to which it relaxes again in PBEsol without spin–orbit coupling, where its volume is 3.2% smaller.", "In μΩ cm, the resistivity is 1207 times the transport coupling, λ_tr, over the square of the plasma energy in eV, times 0.91 for how fully 300 K excites the phonons, and times 0.91 for the rest: the current favours the states that scatter least, and the bands change within kT of the Fermi level. The rise with temperature and the value at 77 K are by Ziman's formula, which at 77 K lay 10 to 80% above the full Boltzmann equation in our tests.", "The wire is a square one along a, the best of three directions at right angles, whose walls scatter every electron diffusely. Wires in other directions may differ: in our two tests on cubic metals, they gave up to 7% more in NiAl, and about twice as much in ReO₃.", "The mean free path isn't scaled to the converged plasma energy, and its convergence with the mesh for the Fermi surface wasn't checked. With an eighth of the points on the mesh for the Fermi surface, the resistivity comes out 2% higher, and changes by up to 3% along single directions, and the wire's differs by 2%. The density of states on the mesh for the Fermi surface is 4% above the converged one, so λ is probably about as much too high. The figure that is given for the states at the Fermi level is the converged one, and not the mesh's. The phonons' own mesh wasn't refined. The phonons were calculated directly at none of the wavevectors that would double the primitive cell, so an instability there could be missed."]}, "run_times": {"this_property": ["PBEsol single point, 2 runs (8 atoms): 8 s (72 k-points) and 17 s (676 k-points) on 4 vCPUs (Intel Xeon).", "PBEsol relaxation (8 atoms, 300 k-points, 5 steps): 25 s on 4 vCPUs (Intel Xeon).", "PBEsol+SOC DFPT electron–phonon coupling with its ground state, Boltzmann resistivity and Eliashberg equations (8 atoms, 243 k-points, 9-point q-mesh, 4,608-point fine k- and q-mesh): 42 min on 60 vCPUs (Intel Xeon).", "Together these used 42 vCPU-hours."]}}